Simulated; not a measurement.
{"formula": "FrAgF3", "space_group": "I4/mcm", "property": "electric field gradients and quadrupole couplings", "method": {"name": "r²SCAN", "program": "dft", "known_error": "In our tests on 74 crystals, none a known magnet or with a U, 83 quadrupole couplings lay typically 10% from the measured ones, but small ones can be far off, and in four salts with nearly degenerate d orbitals Fe's Mössbauer splittings were mostly 1.6 to 3 times too large."}, "notes": ["The gradients are for atoms at rest. Vzz is the tensor's principal value of largest size. A site's number counts its element's sites in the structure's order.", "We haven't compared a gradient at Fr with measurement, so the known error doesn't cover it.", "The gradients are those of the magnetic state, whose order, uneven filling of the orbitals or slight distortion can give a site a gradient or an asymmetry that the structure's symmetry forbids. Where it makes a site's atoms differ, the largest is given.", "The values leave out spin–orbit coupling.", "The remaining notes are on the crystal's structure and ground state.", "Nearly all the compounds of Fr from which the hull is built are copies of like elements' compounds, so a missing competing phase is likelier than usual.", "r²SCAN can choose the wrong magnetic order, or give one to a crystal that really has none."], "caution": "The crystal's structure or ground state is in some doubt; see the notes after the results.", "values": {"sites": {"Fr": {"Vzz_1e21_V_per_m2": 0.013, "asymmetry": 0.0}, "Ag": {"Vzz_1e21_V_per_m2": -9.89, "asymmetry": 0.31, "Vzz_axis": "at right angles to c"}, "F1": {"Vzz_1e21_V_per_m2": 18.1, "asymmetry": 0.0}, "F2": {"Vzz_1e21_V_per_m2": 14.1, "asymmetry": 0.03}}}, "structure": {"cell": {"a": 6.573, "c": 8.608}, "sites": [["Fr", "4a", 0, 0, 0.25], ["Ag", "4d", 0, 0.5, 0], ["F", "4b", 0, 0.5, 0.25], ["F", "8h", 0.2228, 0.7228, 0]], "relaxed_in": "r²SCAN", "starting_structure": "a guess, made by putting other elements into another crystal's structure, with its cell estimated from like compounds, by learned potentials and a fit to DFT's volumes"}, "ground_state": {"method": "r²SCAN", "program": "dft", "energy_above_hull_meV_per_atom": 0, "magnetic_order": "antiferromagnetic"}, "notes_on_the_results": {"notes": ["By Löwdin's projections, Ag's d orbitals hold 9.40 electrons, and dxy + dx²−y² − (dxz + dyz)/2 − dz² is −0.47, with z along the axis of Vzz. These counts move charge from anions to cations, so they compare only between sites with like neighbours, and to about 0.03 electron. A positive imbalance makes Vzz more positive, but uneven p orbitals, which aren't counted, often outweigh it.", "The remaining notes are on the crystal's structure and ground state.", "Without a U, the gap in r²SCAN of a compound with moments on an open d shell can be several times too narrow."]}, "run_times": {"this_property": ["r²SCAN single point with electric field gradients (20 atoms, 96 k-points, spin-polarised): 22 s on 16 vCPUs (Intel Xeon).", "r²SCAN single point (20 atoms, 96 k-points, spin-polarised): 24 s on 16 vCPUs (Intel Xeon).", "Together these used 12 vCPU-minutes."]}}